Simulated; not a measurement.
{"material": "amorphous HfAl₂O₅", "defect": "Mg in place of Hf", "method": "These results are calculated by density functional theory, in the hybrid HSE06 unless a key names another functional. The film is modelled by 6 periodic cells, with no surface, which were chosen from 8 for a low energy and a wide gap. First the learned potential PET-MAD-S 1.6 quenched them from the melt at about 70 K/ps, with springs to keep hot anions from pairing. r²SCAN then aged each by keeping whichever of over 100 local disturbances lowered it, and r²SCAN+rVV10 relaxed it to zero stress. Plain r²SCAN then relaxed its atoms once more. Each site is a random Hf atom of a cell. The film only relaxes about the defect, and isn't melted or annealed with it, so an impurity that was there during growth may be bonded otherwise. Our plane-wave PAW DFT code relaxed each charge at fixed volume and spin, first in r²SCAN (500 eV) from distorted starts and from the neighbouring charges' structures, and then in HSE06 (450 eV) from the best of those, at the k-point (¼, ¼, ¼), with Γ too for the band edges. Spin–orbit coupling and zero-point motion are left out. Charged cells have Kumagai and Oba's correction, and vertical levels that of Gake et al., both in our own code, with the film's dielectric constants from perturbation theory in r²SCAN, at Γ in one to three of its cells.", "known_error": "In our tests, mostly on vacancies, H and main-group guests in oxides and nitrides, a site's thermodynamic level in HSE06 moved by 0.05 eV in VASP at the same structures (root mean square), by 0.2 in a cell four times as large, and by 0.2 with 60% more starts, which moved a mean of six sites by 0.1. Most hardly moved, and a few by 1 eV or more. Those starts moved HSE06's vertical levels by 0.4 eV, and formation energies in both HSE06 and r²SCAN by 0.2, apart from two sites in Si₃N₄. Where we compared them, HSE06's gaps of such cells lay from about 1.5 eV under measured ones (SiO₂ and AlN) to about 1 over (Nb₂O₅), so whether a level near an edge is in a real film's gap isn't settled.", "check_against_measurements": "In HSE06, eleven vertical levels in amorphous oxides were 0.9 eV from measured absorption, photoemission and detrapping energies (root mean square), which misses our bar of 0.6, though an absorption also has the attraction that these leave out. The error in a change was 1.2 eV, against 2.1 for predicting none. HSE06's thermodynamic levels in two silicate glasses failed against redox potentials in melts: under 80% of pairs were in order, and changes were worse than predicting none. A melt compensates each charge and these cells don't, and the errors follow the defect's charge, by about 1 eV for each unit.", "definitions": "A level is the Fermi level at which two relaxed charges are equal in energy, whatever barrier lies between them. A vertical level keeps the atoms of its first charge, and has no attraction between electron and hole. Each method's edges are its own highest filled and lowest empty levels of the same cell with nothing added. They can be tail states, and they and the film's own traps can lie on the miscoordinated atoms that a fast quench leaves. U is the level at which a charge gains an electron less that at which it loses one. It is given only at sites where every carrier is on or beside the defect, and the spin on the Mg changes in both steps with no bond between anions made or broken, so its mean needn't be the difference of the mean levels. A carrier counts as spread if under about half of it lies in a sphere of 15 atoms' volume. So small a cell can't hold a shallow, hydrogen-like state. A state with no unpaired electron is spin-restricted. Each method has its own state of each charge, which is the lowest that it found, except that one with a spread carrier has to be 0.7 eV lower to count, and one with a carrier trapped elsewhere 0.5 eV. Charges that weren't tried can be lower, as the film itself can trap further carriers. A bond is any contact within 0.45 Å of the covalent radii's sum that no third atom bridges at over 80°. Formation energies have the Fermi level at the method's own valence edge, and exchange atoms with hcp Mg and hcp Hf. They leave out what the glass itself gained, where undoing the defect shows a gain. If the Mg held all the change, its formal valence would be the charge plus 4. An atom's spin or share is that in its Voronoi cell.", "charges_tried": ["0", "−1", "−2"], "site": "4 of 6", "place_angstrom": [2.12, 2.41, 9.11], "bonds_of_the_Hf_that_was_there_in_r2scan": "O at 2.05, O at 2.08, O at 2.16, O at 2.20, O at 2.21, O at 2.23, O at 2.35 Å", "the_host_cells_atoms_by_number_of_bonds_in_r2scan": {"Al": {"4": 11, "5": 14, "6": 3}, "Hf": {"5": 1, "6": 5, "7": 7, "8": 1}, "O": {"3": 56, "4": 14}}, "structure_before_relaxing_made_from_the_r2scan_host": {"lattice_angstrom": [[10.934, -0.14, -0.253], [-0.141, 10.723, 0.307], [-0.256, 0.307, 10.741]], "positions_angstrom": {"Al1": [0.9, 2.64, 5.91], "Al2": [6.84, 1.38, 4.79], "Al3": [3.0, 7.56, 7.32], "Al4": [10.13, 5.94, 3.9], "Al5": [8.46, 6.09, 8.1], "Al6": [3.9, 10.09, 0.85], "Al7": [1.89, 6.0, 2.63], "Al8": [7.35, 5.9, 5.12], "Al9": [3.39, 3.3, 1.44], "Al10": [8.33, 7.01, 1.86], "Al11": [2.04, 9.38, 3.43], "Al12": [5.08, 3.22, 9.23], "Al13": [4.95, 5.26, 10.71], "Al14": [5.94, 6.22, 2.27], "Al15": [8.97, 0.22, 1.01], "Al16": [9.82, 8.04, 5.86], "Al17": [10.55, 1.04, 7.69], "Al18": [1.89, 9.73, 9.58], "Al19": [10.2, 8.96, 8.16], "Al20": [4.28, 7.53, 0.59], "Al21": [4.8, 0.83, 2.6], "Al22": [3.01, 4.69, 5.43], "Al23": [5.06, 3.91, 3.64], "Al24": [5.84, 6.25, 7.98], "Al25": [6.7, 0.94, -0.03], "Al26": [0.56, 5.75, 6.93], "Al27": [4.24, 2.04, 6.36], "Al28": [8.37, 3.32, 3.87], "Hf29": [4.0, 7.22, 4.4], "Hf30": [5.2, 9.39, 6.72], "Hf31": [0.33, 3.38, 2.32], "Hf32": [7.44, 0.82, 7.65], "Hf33": [1.56, 6.05, 10.22], "Hf34": [10.25, 0.5, 3.95], "Hf35": [8.27, 3.82, 0.59], "Hf36": [10.69, 8.16, 0.79], "Hf37": [6.69, 8.68, 10.14], "Hf38": [0.94, 0.61, 0.81], "Hf39": [10.09, 3.58, 8.93], "Hf40": [7.44, 9.19, 4.22], "Hf41": [1.86, 10.45, 6.56], "O42": [3.47, 10.21, 2.67], "O43": [1.66, 6.58, 8.1], "O44": [9.22, 10.41, 8.23], "O45": [0.13, 1.85, 9.86], "O46": [1.21, 11.11, 8.51], "O47": [4.93, 4.64, 1.82], "O48": [6.63, 3.05, 3.89], "O49": [6.11, 0.31, 3.58], "O50": [8.25, 7.4, 5.01], "O51": [1.39, 4.44, 6.02], "O52": [7.1, 5.65, 6.84], "O53": [1.16, 10.37, 4.58], "O54": [1.91, 2.19, 1.54], "O55": [6.97, 10.4, 6.09], "O56": [7.01, 7.81, 2.64], "O57": [2.44, 1.8, 5.98], "O58": [3.19, 5.27, 3.77], "O59": [5.22, 0.73, 0.87], "O60": [6.11, 3.84, 10.69], "O61": [9.22, 3.45, 2.39], "O62": [10.06, 10.07, 0.39], "O63": [6.19, 1.78, 9.06], "O64": [8.75, 7.68, 0.3], "O65": [9.27, 7.61, 7.56], "O66": [0.29, 8.8, 9.83], "O67": [1.02, 6.71, 1.07], "O68": [3.43, 6.35, 10.47], "O69": [-0.01, 1.0, 6.14], "O70": [8.74, 4.92, 4.53], "O71": [2.76, 9.15, 8.17], "O72": [6.19, 1.91, 6.39], "O73": [0.29, 9.06, 6.97], "O74": [4.41, 7.23, 2.35], "O75": [7.53, 10.19, 0.2], "O76": [0.53, 2.8, 7.7], "O77": [6.3, 9.81, 8.47], "O78": [2.5, 0.6, 10.35], "O79": [4.18, 0.24, 6.24], "O80": [8.42, 4.79, 9.39], "O81": [3.49, 6.19, 6.14], "O82": [5.21, 9.02, 0.2], "O83": [3.61, 3.36, 10.44], "O84": [7.11, 7.07, 8.9], "O85": [5.04, 4.98, 8.83], "O86": [10.49, 1.15, 1.88], "O87": [10.36, 3.62, 0.23], "O88": [-0.1, 6.77, 5.61], "O89": [3.15, 8.67, 5.77], "O90": [0.32, 2.59, 4.22], "O91": [8.98, 2.14, 7.96], "O92": [8.61, 1.71, 4.59], "O93": [10.08, 5.15, 7.61], "O94": [7.62, 5.42, 1.79], "O95": [0.99, 9.52, 2.05], "O96": [8.11, 1.76, 0.65], "O97": [5.64, 8.34, 5.02], "O98": [4.2, 2.47, 2.83], "O99": [4.32, 3.54, 5.32], "O100": [2.15, 4.62, 1.44], "O101": [9.31, 9.54, 5.07], "O102": [4.77, 7.62, 7.74], "O103": [9.88, 7.18, 2.62], "O104": [5.92, 6.62, 0.36], "O105": [5.86, 5.68, 4.08], "O106": [2.15, 7.62, 3.52], "O107": [1.23, 4.25, 9.55], "O108": [3.85, 2.57, 8.04], "O109": [8.52, 10.3, 2.91], "O110": [0.46, 5.19, 3.32], "O111": [2.63, 8.92, 11.02], "Mg112": [2.12, 2.41, 9.11]}}, "gap_in_hse06_ev": 5.54, "gap_in_r2scan_ev": 4.41, "levels": [{"charges": "0/−1", "above_valence_edge_in_hse06_ev": 2.02, "below_conduction_edge_in_hse06_ev": 3.52, "above_valence_edge_in_r2scan_ev": 0.95, "notes_on_hse06": ["Here a carrier lies mainly on the film's atoms beyond the defect's first neighbours at charge 0 and −1, in a trap that the film has anyway or that the defect made."]}, {"charges": "−1/−2", "above_valence_edge_in_hse06_ev": 1.4, "below_conduction_edge_in_hse06_ev": 4.14, "above_valence_edge_in_r2scan_ev": 0.72, "notes_on_hse06": ["Here a carrier lies mainly on the film's atoms beyond the defect's first neighbours at charge −1, in a trap that the film has anyway or that the defect made."]}, {"charges": "0/−2", "above_valence_edge_in_hse06_ev": 1.71, "below_conduction_edge_in_hse06_ev": 3.83, "above_valence_edge_in_r2scan_ev": 0.83, "notes_on_hse06": ["Here a carrier lies mainly on the film's atoms beyond the defect's first neighbours at charge 0, in a trap that the film has anyway or that the defect made."]}], "states_in_hse06": [{"charge": "0", "unpaired_electrons": 0, "carriers": "some trapped elsewhere in the film", "lowest_of_the_charges_tried_at_fermi_levels": "below 1.71 eV", "formation_energy_in_r2scan_ev": 5.38, "bonds_of_the_added_Mg": "O at 1.99, O at 2.00, O at 2.02, O at 2.08 Å", "new_bonds_between_anions": ["O69–O73 at 1.46 Å"], "trapped_pairs": [{"what": "two holes, in a new bond", "mainly_on": [{"atom": "O69", "from_the_added_atom_angstrom": 4.5, "bonds": "O at 1.46, Hf at 2.12, Al at 2.19, Hf at 2.63 Å"}, {"atom": "O73", "from_the_added_atom_angstrom": 5.5, "bonds": "O at 1.46, Al at 2.00, Al at 2.09, Hf at 2.30 Å"}]}], "other_minima": [{"uncorrected_energy_over_this_in_hse06_ev": 1.32, "unpaired_electrons": 2}, {"uncorrected_energy_over_this_in_hse06_ev": 1.8, "unpaired_electrons": 2}], "unpaired_electrons_tried_in_either_method": [0, 2], "starts": {"HSE06": 5, "r²SCAN": 27}, "largest_force_ev_per_angstrom": 0.014, "relaxed_positions_of_atoms_that_moved_over_0.15_angstrom": {"Al1": [0.9, 2.8, 5.88], "Al3": [3.04, 7.67, 7.19], "Al6": [4.13, 10.25, 0.93], "Al7": [1.85, 5.87, 2.7], "Al9": [3.35, 3.14, 1.48], "Al11": [2.05, 9.32, 3.17], "Al13": [4.81, 5.09, 10.77], "Al16": [9.66, 8.06, 5.78], "Al17": [10.47, 0.98, 7.98], "Al18": [2.17, 9.8, 9.45], "Al19": [10.19, 9.0, 8.36], "Al20": [4.16, 7.35, 0.48], "Al25": [6.73, 1.24, 0.02], "Hf31": [0.37, 3.23, 2.26], "Hf32": [7.4, 0.8, 7.83], "Hf33": [1.42, 6.51, 10.04], "Hf34": [10.22, 0.42, 3.72], "Hf36": [10.64, 8.02, 0.79], "Hf38": [1.03, 0.51, 0.4], "Hf41": [2.1, 10.51, 6.16], "O43": [1.57, 6.96, 7.87], "O44": [9.06, 10.38, 8.2], "O45": [0.49, 2.07, 9.56], "O46": [0.52, 10.37, 9.23], "O53": [1.18, 10.31, 4.34], "O54": [1.97, 1.94, 1.42], "O59": [5.35, 0.83, 1.01], "O60": [6.18, 3.71, 10.7], "O64": [8.59, 7.8, 0.4], "O65": [9.3, 7.73, 7.46], "O66": [-0.24, 7.93, 9.87], "O67": [1.04, 6.58, 1.21], "O68": [3.26, 6.08, 10.64], "O69": [0.22, 0.15, 6.39], "O71": [2.86, 9.54, 7.88], "O73": [0.19, 9.43, 6.87], "O75": [7.43, 10.32, 0.1], "O76": [-0.13, 2.58, 7.23], "O77": [6.14, 9.84, 8.5], "O78": [2.74, 0.35, 10.3], "O79": [4.28, 0.39, 5.81], "O80": [8.53, 4.96, 9.44], "O82": [5.01, 8.94, 0.24], "O83": [3.7, 3.48, 10.53], "O86": [10.59, 1.01, 1.73], "O90": [0.33, 2.37, 4.26], "O91": [8.88, 2.05, 8.51], "O93": [9.93, 5.2, 7.42], "O95": [1.2, 9.4, 1.67], "O100": [2.09, 4.32, 1.78], "O107": [1.08, 4.69, 9.19], "O108": [3.82, 2.73, 7.99], "O110": [0.41, 5.07, 3.44], "O111": [2.47, 8.33, 10.31], "Mg112": [2.25, 3.09, 9.17]}}, {"charge": "−1", "unpaired_electrons": 1, "carriers": "some trapped elsewhere in the film", "formation_energy_in_r2scan_ev": 6.33, "correction_included_in_hse06_ev": 0.45, "bonds_of_the_added_Mg": "O at 1.98, O at 2.00, O at 2.03, O at 2.09 Å", "atoms_with_most_spin": [{"atom": "O73", "spin": 0.48, "from_the_added_atom_angstrom": 5.6, "bonds": "Al at 1.90, Al at 1.94, Hf at 2.22 Å"}, {"atom": "O69", "spin": 0.47, "from_the_added_atom_angstrom": 4.4, "bonds": "Al at 2.03, Hf at 2.11, Hf at 2.34 Å"}], "other_minima": [{"uncorrected_energy_over_this_in_hse06_ev": 0.25, "unpaired_electrons": 1}, {"uncorrected_energy_over_this_in_hse06_ev": 0.5, "unpaired_electrons": 1, "carriers": "on or beside the defect"}, {"uncorrected_energy_over_this_in_hse06_ev": 0.75, "unpaired_electrons": 1, "carriers": "on or beside the defect"}], "unpaired_electrons_tried_in_either_method": [1], "starts": {"HSE06": 4, "r²SCAN": 13}, "largest_force_ev_per_angstrom": 0.038, "relaxed_positions_of_atoms_that_moved_over_0.15_angstrom": {"Al3": [3.05, 7.66, 7.18], "Al6": [4.12, 10.24, 0.93], "Al7": [1.84, 5.87, 2.69], "Al9": [3.34, 3.14, 1.47], "Al11": [2.04, 9.33, 3.18], "Al13": [4.82, 5.1, 10.77], "Al17": [10.5, 1.01, 7.84], "Al18": [2.19, 9.8, 9.44], "Al20": [4.17, 7.36, 0.49], "Al25": [6.76, 1.15, 0.02], "Hf31": [0.37, 3.23, 2.27], "Hf33": [1.43, 6.51, 10.02], "Hf38": [1.02, 0.53, 0.38], "Hf41": [1.96, 10.49, 6.24], "O43": [1.62, 6.89, 7.88], "O45": [0.49, 2.06, 9.53], "O46": [0.57, 10.4, 9.13], "O53": [1.18, 10.32, 4.34], "O54": [1.97, 1.94, 1.41], "O57": [2.36, 1.81, 6.11], "O59": [5.35, 0.82, 1.01], "O64": [8.61, 7.78, 0.39], "O65": [9.25, 7.74, 7.47], "O66": [-0.19, 7.98, 9.83], "O67": [1.03, 6.58, 1.19], "O68": [3.27, 6.08, 10.65], "O69": [0.16, 0.54, 6.25], "O71": [2.92, 9.52, 7.89], "O76": [-0.11, 2.77, 7.28], "O78": [2.73, 0.35, 10.31], "O79": [4.24, 0.37, 5.81], "O80": [8.53, 4.97, 9.46], "O82": [5.01, 8.94, 0.24], "O83": [3.71, 3.48, 10.53], "O86": [10.6, 1.01, 1.76], "O87": [10.4, 3.45, 0.2], "O90": [0.35, 2.42, 4.26], "O91": [8.88, 2.07, 8.44], "O93": [9.95, 5.24, 7.46], "O95": [1.2, 9.41, 1.67], "O100": [2.09, 4.32, 1.79], "O107": [1.09, 4.68, 9.25], "O110": [0.4, 5.07, 3.41], "O111": [2.48, 8.34, 10.32], "Mg112": [2.26, 3.09, 9.16]}}, {"charge": "−2", "unpaired_electrons": 0, "lowest_of_the_charges_tried_at_fermi_levels": "above 1.71 eV", "formation_energy_in_r2scan_ev": 7.05, "correction_included_in_hse06_ev": 1.03, "bonds_of_the_added_Mg": "O at 1.99, O at 2.00, O at 2.15, O at 2.19, O at 2.41 Å", "unpaired_electrons_tried_in_either_method": [0], "starts": {"HSE06": 2, "r²SCAN": 9}, "largest_force_ev_per_angstrom": 0.014, "relaxed_positions_of_atoms_that_moved_over_0.15_angstrom": {"Al3": [3.05, 7.62, 7.18], "Al6": [4.1, 10.22, 0.95], "Al13": [4.82, 5.09, 10.75], "Al18": [2.22, 9.82, 9.43], "Al19": [10.34, 9.03, 8.15], "Al20": [4.19, 7.38, 0.49], "Al25": [6.78, 1.09, 0.01], "Hf33": [1.46, 6.53, 10.03], "Hf38": [1.04, 0.54, 0.57], "Hf41": [1.8, 10.44, 6.39], "O43": [1.67, 6.77, 7.9], "O46": [0.76, 10.52, 8.78], "O54": [1.97, 1.99, 1.53], "O59": [5.35, 0.8, 0.99], "O66": [-0.08, 8.12, 9.81], "O67": [1.04, 6.61, 1.19], "O68": [3.3, 6.11, 10.63], "O71": [3.0, 9.45, 7.92], "O73": [0.35, 9.0, 6.84], "O78": [2.69, 0.33, 10.36], "O79": [4.27, 0.33, 5.85], "O80": [8.51, 4.94, 9.45], "O82": [5.04, 8.96, 0.23], "O86": [10.59, 1.03, 1.83], "O95": [1.18, 9.4, 1.79], "O100": [2.09, 4.36, 1.77], "O107": [1.09, 4.67, 9.46], "O111": [2.5, 8.39, 10.37], "Mg112": [2.16, 3.07, 8.98]}}]}